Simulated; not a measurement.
{"material": "amorphous SiO₂/largely crystalline HfO₂ with an oxide layer of 50% Al and 50% Mg", "family": "dipole layers between amorphous silica and largely crystalline hafnia", "design": {"dopant": "Al", "codopant": "Mg", "share": 50}, "added_cations_1e14_per_cm2": {"Al": 3.63, "Mg": 3.63}, "method": "Learned potentials made this structure. NEP89 quenched the two films, and PET-MAD relaxed them, and then, with every mass set to 25 u, melted the middle of the stack at 5000 K, held it at 3200 K for 4.5 ps, cooled it to 1400 K in 9 ps and then to 100 K, and relaxed it. r²SCAN at 500 eV (PAW, Γ point, dipole correction) then relaxed it for up to 12 steps, towards 0.12 eV/Å. Atoms tagged 0 stayed where the potentials put them, and those tagged 2 moved as one body. The undoped stacks' and crystalline oxides' values were calculated beforehand in the DFT code, with the same PAW files. A threshold shift is the vacuum step of a blank, which is the same stack with a layer of HfO₂, less this stack's.", "check_against_measurements": "This method missed its check: for six elements, differences between mean shifts were 0.32 V off, where 0.25 was allowed and predicting no change gives 0.44. That supports a large change's direction, and not its size. The other quantities are unchecked. Measured with Al alone, in other stacks: +40 mV for each 10¹⁴/cm² (Suarez-Segovia et al., IEEE Electron Device Letters), and +0.12 V for 0.56 nm of its oxide (Zheng et al., IEEE Transactions on Electron Devices, 2022).", "limits": "There is no silicon channel, gate metal or fixed charge, and the layer was put at the interface by hand. The potentials have no explicit long-range electrostatics. PET-MAD's energies favour large dipoles more than r²SCAN's do, so it probably exaggerates differences between layers. The slab's free faces can set its gap. The melt's height is fixed by an assumed volume for each oxide, which the added thickness mostly repeats.", "note": "This is one small glass. Its step scatters from glass to glass by 0.6 to 1.2 V, depending on the layer, so only the mean of many is a prediction. A state's shares are as the DFT code divides it among the atoms, and another division would give other shares.", "zero_of_the_shifts": "The blank only adds HfO₂ to HfO₂, which should shift nothing, yet its vacuum step lies 0.26 ± 0.05 V from that of the stack with no layer, for an unknown cause. So the zero of these shifts is unsure by about that much, and those from the blank were mostly more negative than the measured ones.", "threshold_shift_of_all_cells_V": {"mean": -0.264, "standard_error": 0.083, "cells": 128, "mean_from_the_stack_with_no_layer": 0.0}, "r2SCAN": {"vacuum_step_hafnia_less_silica_eV": -0.594, "slab_gap_eV": 4.104, "highest_filled_state_shares": {"O": 0.95, "Si": 0.0, "Hf": 0.05, "Al": 0.0, "Mg": 0.0}, "lowest_empty_state_shares": {"O": 0.63, "Si": 0.09, "Hf": 0.1, "Al": 0.07, "Mg": 0.12}, "threshold_shift_V": -0.868, "largest_force_left_eV_per_angstrom": 0.081, "dopants": {"Al": {"effective_coordination_number": 4.12, "oxygen_bond_angstrom": 1.801, "share_of_its_oxygens_on_Si": 0.33, "share_of_its_oxygens_on_Hf": 0.6}, "Mg": {"effective_coordination_number": 4.48, "oxygen_bond_angstrom": 2.069, "share_of_its_oxygens_on_Si": 0.6, "share_of_its_oxygens_on_Hf": 0.53}}, "Si_O_Si_bridges": 41, "oxygens_on_one_Si": 14, "O_O_bonds": 0}, "structure_from_the_learned_potentials": {"cell_angstrom": [10.5, 10.5, 28.0], "elements": "O Si O O O O O O O O O O O Si Si Si O O Si Si O O O O Si Si O Si Si O Si O Si O O O O Si O Si Si O O O Si O O O O O Si O O O O O O O Si O Si O Si O O Si Si Si Si O O O Hf O O Hf Hf O O O O O O O O O O O O Hf O O O Hf O Hf O O O O O O Hf O Hf O O Hf Hf Hf O O Hf O O O Hf Hf O O O O Hf O Hf Hf O Hf O Hf O Hf O O Hf Hf O O O Hf O O O Hf O O O Al O O O O Mg Mg Mg O Al Al O O Mg Al", "tags": "011001110001000011001101111100011001001110000010100101100001111000110011111211222221112122211112112122211122112122221122112121221122211222111212111111111111111111", "positions_angstrom": [[9.02, 7.674, 5.974], [6.829, 3.493, 15.846], [2.944, 7.3, 10.646], [6.569, 7.898, 8.583], [5.704, 0.952, 7.625], [4.473, 6.979, 12.671], [7.765, 7.413, 15.085], [2.452, 1.448, 10.028], [7.184, 9.766, 6.036], [5.627, 4.313, 5.407], [6.888, 3.154, 7.292], [2.166, 0.499, 12.574], [9.786, 10.264, 5.933], [10.114, 6.482, 6.312], [3.222, 9.884, 6.254], [6.782, 3.162, 5.664], [5.55, 3.816, 16.835], [2.059, 4.896, 14.071], [4.653, 4.762, 6.673], [9.652, 3.538, 5.948], [5.588, 6.012, 10.264], [0.4, 7.181, 10.238], [3.261, 10.345, 7.806], [5.906, 2.349, 9.708], [5.201, 5.748, 11.783], [1.792, 7.792, 9.614], [1.756, 9.42, 9.618], [10.451, 5.819, 10.993], [9.175, 4.836, 8.57], [6.327, 1.685, 5.173], [5.993, 0.391, 6.101], [6.961, 10.378, 9.617], [3.253, 7.973, 12.069], [0.166, 2.249, 5.806], [3.303, 5.57, 6.249], [9.012, 3.398, 12.963], [5.41, 5.811, 7.639], [2.508, 6.942, 6.666], [4.155, 9.274, 11.706], [6.744, 1.17, 10.533], [7.676, 8.946, 9.284], [2.224, 7.022, 8.258], [3.272, 8.268, 6.173], [9.987, 6.098, 7.904], [8.67, 9.215, 6.464], [1.891, 0.118, 5.632], [8.277, 8.361, 10.618], [4.352, 3.371, 7.51], [5.958, 0.647, 11.874], [10.084, 5.055, 5.501], [0.534, 0.724, 6.336], [9.858, 4.655, 10.037], [1.067, 7.062, 5.954], [2.359, 2.92, 12.324], [9.436, 0.814, 13.308], [8.748, 9.251, 8.086], [8.274, 3.358, 5.092], [9.363, 3.619, 7.531], [5.638, 2.512, 8.098], [0.188, 1.887, 11.323], [5.403, 9.809, 12.573], [4.005, 4.683, 12.001], [9.289, 1.982, 12.195], [4.597, 10.316, 5.533], [0.81, 0.624, 7.965], [6.348, 6.304, 8.839], [1.774, 1.664, 11.518], [2.47, 4.497, 12.549], [2.168, 0.381, 8.855], [7.698, 5.417, 8.834], [6.474, 8.658, 13.041], [1.31, 5.274, 11.708], [8.781, 6.153, 16.517], [9.187, 1.312, 18.468], [7.336, 9.296, 19.11], [2.099, 0.822, 22.475], [3.762, 2.23, 17.463], [8.26, 3.034, 16.516], [3.848, 7.221, 22.907], [3.848, 10.028, 22.848], [7.346, 10.03, 22.855], [7.35, 1.972, 22.906], [3.848, 4.779, 22.853], [3.817, 0.902, 18.989], [7.246, 3.337, 19.328], [4.582, 6.957, 15.54], [9.088, 4.826, 20.899], [5.244, 9.319, 16.921], [9.097, 7.547, 21.092], [9.097, 0.825, 22.478], [5.597, 10.074, 20.894], [3.816, 1.495, 15.542], [10.368, 4.936, 17.182], [5.501, 10.161, 18.768], [5.75, 1.279, 17.494], [2.098, 6.073, 22.48], [9.15, 8.033, 17.058], [6.596, 2.2, 14.896], [9.087, 10.074, 20.894], [0.385, 9.184, 19.222], [7.346, 4.781, 22.861], [5.597, 4.825, 20.898], [5.599, 0.824, 22.479], [7.57, 10.192, 15.328], [5.848, 4.797, 18.69], [2.374, 6.401, 17.993], [3.848, 1.969, 22.905], [0.349, 3.41, 21.38], [2.214, 10.039, 18.738], [1.982, 4.69, 18.707], [2.096, 4.821, 20.897], [9.817, 10.349, 16.381], [3.85, 8.659, 21.377], [2.099, 2.295, 21.088], [5.598, 7.546, 21.094], [2.096, 10.07, 20.892], [3.858, 7.62, 17.327], [9.01, 3.266, 18.431], [0.346, 10.029, 22.845], [0.349, 7.221, 22.905], [4.647, 10.258, 13.973], [3.924, 8.84, 19.229], [0.349, 8.658, 21.376], [9.789, 8.532, 13.94], [7.348, 3.415, 21.382], [9.174, 9.849, 18.483], [7.35, 7.223, 22.908], [3.849, 3.41, 21.379], [0.363, 3.565, 19.281], [5.772, 0.403, 15.679], [0.35, 1.97, 22.904], [9.097, 6.075, 22.483], [5.6, 2.297, 21.094], [7.706, 5.342, 17.895], [6.02, 6.946, 14.311], [5.599, 6.074, 22.483], [9.098, 2.298, 21.091], [0.347, 4.779, 22.851], [9.864, 5.491, 14.707], [0.86, 4.138, 15.592], [3.859, 3.757, 19.051], [2.098, 7.544, 21.09], [2.351, 3.737, 16.903], [7.348, 8.664, 21.38], [1.819, 1.186, 17.57], [0.21, 2.318, 15.489], [9.414, 6.185, 12.256], [8.872, 8.964, 15.484], [6.563, 5.622, 12.713], [1.948, 8.101, 12.989], [5.198, 6.546, 18.375], [1.618, 10.448, 14.928], [8.413, 8.177, 12.467], [8.73, 1.428, 15.157], [0.566, 9.938, 13.384], [2.412, 9.001, 17.128], [8.524, 4.972, 13.487], [0.809, 0.776, 16.198], [8.119, 1.812, 11.074], [7.281, 4.896, 15.002], [0.482, 6.886, 13.638], [3.044, 0.563, 14.211]]}, "structure_after_r2SCAN": {"cell_angstrom": [10.5, 10.5, 28.0], "elements": "O Si O O O O O O O O O O O Si Si Si O O Si Si O O O O Si Si O Si Si O Si O Si O O O O Si O Si Si O O O Si O O O O O Si O O O O O O O Si O Si O Si O O Si Si Si Si O O O Hf O O Hf Hf O O O O O O O O O O O O Hf O O O Hf O Hf O O O O O O Hf O Hf O O Hf Hf Hf O O Hf O O O Hf Hf O O O O Hf O Hf Hf O Hf O Hf O Hf O O Hf Hf O O O Hf O O O Hf O O O Al O O O O Mg Mg Mg O Al Al O O Mg Al", "tags": "011001110001000011001101111100011001001110000010100101100001111000110011111211222221112122211112112122211122112122221122112121221122211222111212111111111111111111", "positions_angstrom": [[9.02, 7.674, 5.974], [7.1, 3.563, 15.716], [3.024, 7.338, 10.596], [6.569, 7.898, 8.583], [5.704, 0.952, 7.625], [4.561, 7.006, 12.626], [8.004, 7.486, 14.959], [2.563, 1.498, 9.945], [7.184, 9.766, 6.036], [5.627, 4.313, 5.407], [6.888, 3.154, 7.292], [2.386, 0.546, 12.451], [9.786, 10.264, 5.933], [10.114, 6.482, 6.312], [3.222, 9.884, 6.254], [6.782, 3.162, 5.664], [5.818, 3.902, 16.688], [2.226, 5.069, 13.969], [4.653, 4.762, 6.673], [9.652, 3.538, 5.948], [5.588, 6.032, 10.234], [0.444, 7.225, 10.231], [3.261, 10.345, 7.806], [5.964, 2.361, 9.699], [5.256, 5.76, 11.758], [1.837, 7.819, 9.611], [1.771, 9.448, 9.642], [10.505, 5.845, 10.952], [9.175, 4.836, 8.57], [6.327, 1.685, 5.173], [5.993, 0.391, 6.101], [7.0, 10.385, 9.606], [3.409, 8.033, 11.989], [0.166, 2.249, 5.806], [3.303, 5.57, 6.249], [9.238, 3.428, 12.859], [5.41, 5.811, 7.639], [2.508, 6.942, 6.666], [4.358, 9.284, 11.571], [6.851, 1.202, 10.501], [7.683, 8.936, 9.279], [2.224, 7.022, 8.258], [3.272, 8.268, 6.173], [9.987, 6.098, 7.904], [8.67, 9.215, 6.464], [1.891, 0.118, 5.632], [8.317, 8.346, 10.592], [4.352, 3.371, 7.51], [6.118, 0.695, 11.873], [10.084, 5.055, 5.501], [0.534, 0.724, 6.336], [9.884, 4.676, 10.022], [1.067, 7.062, 5.954], [2.386, 2.975, 12.324], [9.638, 0.848, 13.189], [8.748, 9.251, 8.086], [8.274, 3.358, 5.092], [9.363, 3.619, 7.531], [5.638, 2.512, 8.098], [0.33, 1.894, 11.179], [5.568, 9.814, 12.492], [4.064, 4.689, 11.898], [9.455, 2.01, 12.08], [4.597, 10.316, 5.533], [0.81, 0.624, 7.965], [6.348, 6.304, 8.839], [1.911, 1.717, 11.445], [2.549, 4.557, 12.467], [2.168, 0.381, 8.855], [7.698, 5.417, 8.834], [6.637, 8.672, 12.958], [1.383, 5.294, 11.611], [9.064, 6.288, 16.415], [9.553, 1.457, 18.318], [7.654, 9.444, 18.95], [2.439, 0.971, 22.308], [4.059, 2.353, 17.292], [8.528, 3.141, 16.396], [4.188, 7.37, 22.74], [4.188, 10.176, 22.681], [7.687, 10.178, 22.688], [7.69, 2.12, 22.739], [4.189, 4.927, 22.686], [4.13, 1.033, 18.81], [7.57, 3.471, 19.164], [4.823, 7.004, 15.433], [9.429, 4.974, 20.732], [5.559, 9.408, 16.773], [9.438, 7.695, 20.924], [9.438, 0.973, 22.311], [5.937, 10.222, 20.727], [4.084, 1.603, 15.364], [10.616, 5.03, 17.077], [5.816, 10.289, 18.601], [6.047, 1.375, 17.296], [2.439, 6.221, 22.313], [9.42, 8.163, 16.938], [6.873, 2.278, 14.756], [9.428, 10.222, 20.726], [0.71, 9.312, 19.051], [7.687, 4.929, 22.694], [5.938, 4.973, 20.731], [5.94, 0.972, 22.312], [7.806, 10.268, 15.144], [6.131, 4.906, 18.545], [2.631, 6.524, 17.8], [4.189, 2.118, 22.738], [0.69, 3.558, 21.212], [2.528, 10.172, 18.568], [2.315, 4.822, 18.575], [2.436, 4.969, 20.73], [10.038, 10.478, 16.241], [4.191, 8.807, 21.21], [2.44, 2.443, 20.921], [5.939, 7.694, 20.927], [2.436, 10.218, 20.725], [4.146, 7.73, 17.201], [9.342, 3.402, 18.296], [0.687, 10.177, 22.678], [0.69, 7.37, 22.738], [4.802, 10.237, 13.886], [4.243, 8.973, 19.066], [0.689, 8.806, 21.208], [10.018, 8.603, 13.845], [7.689, 3.563, 21.215], [9.492, 9.993, 18.354], [7.69, 7.371, 22.741], [4.19, 3.558, 21.212], [0.713, 3.688, 19.123], [6.014, 0.471, 15.508], [0.691, 2.118, 22.737], [9.438, 6.224, 22.316], [5.941, 2.445, 20.926], [7.948, 5.491, 17.736], [6.253, 6.957, 14.21], [5.94, 6.222, 22.316], [9.439, 2.446, 20.924], [0.688, 4.928, 22.684], [10.119, 5.565, 14.621], [1.114, 4.238, 15.517], [4.177, 3.87, 18.897], [2.439, 7.692, 20.923], [2.642, 3.859, 16.76], [7.688, 8.812, 21.212], [2.094, 1.307, 17.412], [0.452, 2.44, 15.354], [9.508, 6.225, 12.224], [9.096, 9.06, 15.366], [6.605, 5.595, 12.645], [2.117, 8.224, 12.914], [5.467, 6.649, 18.261], [1.822, 10.57, 14.816], [8.589, 8.237, 12.434], [8.963, 1.511, 15.026], [0.794, 9.994, 13.287], [2.738, 9.137, 16.959], [8.805, 4.986, 13.454], [1.033, 0.909, 16.081], [8.249, 1.846, 10.987], [7.545, 4.961, 14.867], [0.719, 6.97, 13.59], [3.258, 0.633, 14.1]]}, "run_times": ["melt and quench of 2 cells with the learned potential PET-MAD, 64 runs (162 atoms): 2,383 to 5,736 s each on 4 vCPUs (AMD EPYC, Intel Xeon).", "r²SCAN relaxation, 128 runs (162 atoms): 90 to 1,083 s each on 16 vCPUs (AMD EPYC, Intel Xeon).", "HSE06 single point, 4 runs (162 atoms): 473 to 665 s each on 16 vCPUs (AMD EPYC, Intel Xeon)."]}